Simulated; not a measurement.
{"formula": "TiVRh6", "space_group": "P4/mmm", "property": "Bader charges", "method": {"name": "r²SCAN, with Bader's analysis of the density", "program": "our DFT code", "known_error": "In our tests on over 100 crystals, our DFT code's and VASP's mean charges of an element differed by 0.01 e in the median, and by about 0.3 e at most, in perchlorates, where our DFT code's match a calculation with all the electrons."}, "notes": ["Sites are numbered by element in the order of the structure's list, and are given only where an element's atoms differ by 0.05 e or more.", "A Bader charge is not an oxidation state: in a salt it's usually smaller, and in an alloy it also counts how the atoms share the space.", "Our own script averages the atoms' charges, and gives any maximum of the density on a bond between two like atoms of a non-metal or metalloid to those atoms.", "Electrons between the atoms, as in an electride, count as an atom's unless the density has a maximum there."], "structure": {"cell": {"a": 3.797, "c": 7.597}, "sites": [["Ti", "1a", 0, 0, 0], ["V", "1b", 0, 0, 0.5], ["Rh", "1c", 0.5, 0.5, 0], ["Rh", "1d", 0.5, 0.5, 0.5], ["Rh", "4i", 0, 0.5, 0.2557]], "relaxed_in": "r²SCAN", "starting_structure": "a calculated one from the Alexandria database"}, "values": {"mean_charges_e": {"Ti": 1.56, "V": 1.3, "Rh": -0.48}, "charges_of_unlike_sites_e": {"Rh1": -0.54, "Rh2": -0.41, "Rh3": -0.48}, "mean_basin_volumes_Å3": {"Ti": 8.9, "V": 9.1, "Rh": 15.3}}, "ground_state": {"method": "r²SCAN", "program": "our DFT code", "energy_above_hull_meV_per_atom": 0, "magnetic_order": "none"}, "run_times": {"this_property": ["Our DFT code, r²SCAN single point with Bader charges (8 atoms, 810 k-points): 25 s on 4 vCPUs (AMD EPYC)."]}}